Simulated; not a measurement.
{"formula": "Ba3Rh2WO9", "space_group": "P6_3/mmc", "property": "electronic permittivity and Born charges", "method": {"name": "HSE06 perturbation theory, with the ions held, on the structure from r²SCAN", "program": "dft", "known_error": "In our tests of HSE06 on 19 crystals without moments, the electronic permittivity was typically 2% from the measured one, and at worst 35% too low."}, "notes": ["The indices and the reflectance, at normal incidence, hold well below the gap and above the vibrations, and the polarisability is by Clausius and Mossotti's relation. A single permittivity is a mean over directions, and the single index and the reflectance follow from the mean electronic permittivity. The principal indices are listed lowest first, and the birefringence is their spread.", "Tensors have x along a and y in the plane of a and b, and a Born tensor is that of the atom at its site's listed position, with a row for each direction of the field. An element's sites are numbered in the structure's order.", "The structure's stability wasn't tested in HSE06.", "The values leave out spin–orbit coupling.", "The remaining notes are on the crystal's structure and ground state.", "In our tests on compounds of Rh, Ir, Pd, Pt or Au with oxygen or a halogen, the gap in r²SCAN was typically 30 to 50% narrower than HSE06's, which may itself be too wide."], "values": {"electronic_permittivity": 5.38, "refractive_index": 2.32, "principal_refractive_indices": [2.273, 2.273, 2.409], "birefringence": 0.136, "reflectance_below_the_gap": 0.158, "electronic_polarisability_Å3_per_formula_unit": 28.9, "electronic_permittivity_tensor": [[5.17, 0, 0], [0, 5.17, 0], [0, 0, 5.8]], "born_charges_e": [{"site": "Ba1", "mean": 2.8, "tensor": [[2.74, 0, 0], [0, 2.74, 0], [0, 0, 2.91]]}, {"site": "Ba2", "mean": 3.09, "tensor": [[3.25, 0, 0], [0, 3.25, 0], [0, 0, 2.76]]}, {"site": "Rh", "mean": 2.23, "tensor": [[1.88, 0, 0], [0, 1.88, 0], [0, 0, 2.93]]}, {"site": "W", "mean": 9.02, "tensor": [[8.8, 0, 0], [0, 8.8, 0], [0, 0, 9.46]]}, {"site": "O1", "mean": -2.07, "tensor": [[-1.28, 0, 0], [0, -2.71, 0], [0, 0, -2.21]]}, {"site": "O2", "mean": -2.71, "tensor": [[-1.52, 0, 0], [0, -3.75, -1.65], [0, -1.91, -2.85]]}]}, "structure": {"cell": {"a": 5.728, "c": 14.348}, "sites": [["Ba", "2b", 0, 0, 0.25], ["Ba", "4f", "1/3", "2/3", 0.0986], ["Rh", "4f", "1/3", "2/3", 0.6563], ["W", "2a", 0, 0, 0], ["O", "6h", 0.5152, 0.0304, 0.25], ["O", "12k", 0.1586, 0.3172, 0.5766]], "relaxed_in": "r²SCAN", "starting_structure": "a guess, made by putting other elements into another crystal's structure, and relaxing or resizing it with learned potentials"}, "ground_state": {"method": "r²SCAN", "program": "dft", "energy_above_hull_meV_per_atom": 0, "magnetic_order": "none"}, "run_times": {"this_property": ["HSE06 single point (30 atoms, 18 k-points): 38 s on 16 vCPUs (Intel Xeon).", "HSE06 DFPT permittivity and Born charges with their ground state (30 atoms, 18 k-points, further k-points of its own for the field's response): 62 s on 32 vCPUs (AMD EPYC).", "Together these used 43 vCPU-minutes."]}}